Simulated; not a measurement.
{"material": "amorphous SiO₂/largely crystalline HfO₂ with an oxide layer of 75% Nb and 25% Zr", "family": "dipole layers between amorphous silica and largely crystalline hafnia", "design": {"dopant": "Nb", "codopant": "Zr", "share": 25}, "added_cations_1e14_per_cm2": {"Nb": 5.44, "Zr": 1.81}, "method": "Learned potentials made this structure. NEP89 quenched the two films, and PET-MAD relaxed them, and then, with every mass set to 25 u, melted the middle of the stack at 5000 K, held it at 3200 K for 4.5 ps, cooled it to 1400 K in 9 ps and then to 100 K, and relaxed it. r²SCAN at 500 eV (PAW, Γ point, dipole correction) then relaxed it for up to 12 steps, towards 0.12 eV/Å. Atoms tagged 0 stayed where the potentials put them, and those tagged 2 moved as one body. The undoped stacks' and crystalline oxides' values were calculated beforehand in the DFT code, with the same PAW files. A threshold shift is the vacuum step of a blank, which is the same stack with a layer of HfO₂, less this stack's.", "check_against_measurements": "This method missed its check: for six elements, differences between mean shifts were 0.32 V off, where 0.25 was allowed and predicting no change gives 0.44. That supports a large change's direction, and not its size. The other quantities are unchecked. No measured shift was compared for Nb. No measured shift was compared for Zr.", "limits": "There is no silicon channel, gate metal or fixed charge, and the layer was put at the interface by hand. The potentials have no explicit long-range electrostatics. PET-MAD's energies favour large dipoles more than r²SCAN's do, so it probably exaggerates differences between layers. The slab's free faces can set its gap. The melt's height is fixed by an assumed volume for each oxide, which the added thickness mostly repeats.", "note": "This is one small glass. Its step scatters from glass to glass by 0.6 to 1.2 V, depending on the layer, so only the mean of many is a prediction. A state's shares are as the DFT code divides it among the atoms, and another division would give other shares.", "zero_of_the_shifts": "The blank only adds HfO₂ to HfO₂, which should shift nothing, yet its vacuum step lies 0.26 ± 0.05 V from that of the stack with no layer, for an unknown cause. So the zero of these shifts is unsure by about that much, and those from the blank were mostly more negative than the measured ones. This layer's mean shift is negative from the blank and positive from the stack with no layer, so the calculation doesn't show which way it moves a threshold.", "threshold_shift_of_all_cells_V": {"mean": -0.156, "standard_error": 0.06, "cells": 126, "mean_from_the_stack_with_no_layer": 0.112}, "r2SCAN": {"vacuum_step_hafnia_less_silica_eV": -1.498, "slab_gap_eV": 3.588, "highest_filled_state_shares": {"O": 0.97, "Si": 0.0, "Hf": 0.01, "Zr": 0.0, "Nb": 0.02}, "lowest_empty_state_shares": {"O": 0.33, "Si": 0.01, "Hf": 0.04, "Zr": 0.01, "Nb": 0.61}, "threshold_shift_V": 0.11, "largest_force_left_eV_per_angstrom": 0.062, "dopants": {"Nb": {"effective_coordination_number": 4.41, "oxygen_bond_angstrom": 1.895, "share_of_its_oxygens_on_Si": 0.26, "share_of_its_oxygens_on_Hf": 0.35}, "Zr": {"effective_coordination_number": 4.99, "oxygen_bond_angstrom": 2.049, "share_of_its_oxygens_on_Si": 0.3, "share_of_its_oxygens_on_Hf": 0.4}}, "Si_O_Si_bridges": 43, "oxygens_on_one_Si": 10, "O_O_bonds": 0}, "structure_from_the_learned_potentials": {"cell_angstrom": [10.5, 10.5, 30.0], "elements": "O O O Si O O Si Si O O O O O O Si O O Si Si O O O Si O O Si Si Si Si O O O Si Si O O O O O O O O O Si O Si O O O O O O Si Si Si O Si O Si O Si O O Si O Si Si O O O O O O O Hf O O O Hf O O O Hf O O O O Hf Hf Hf O Hf Hf Hf O Hf Hf O Hf O Hf Hf O O O Hf Hf O O O O O Hf O O O Hf O O O Hf Hf O Hf O Hf Hf O O O O O O O O O Hf O O O O O O O O Zr Nb O Nb O O O O Nb Nb Nb O O O O Zr O O Nb O O O O O O O", "tags": "001010111011001110000110000011110101011110001100110011000111111100001100212122211211121222112121112111212212211112122212222121111112221122221212111111111111111111111111111", "positions_angstrom": [[1.993, 1.491, 9.08], [4.124, 2.274, 7.683], [5.495, 6.694, 14.901], [9.264, 4.665, 6.159], [1.364, 10.236, 12.004], [5.684, 2.677, 5.652], [4.603, 9.818, 9.807], [4.405, 4.436, 12.338], [8.11, 0.923, 10.476], [8.797, 4.752, 7.713], [8.556, 8.996, 10.358], [1.19, 5.751, 9.842], [2.145, 7.383, 8.143], [10.11, 0.345, 8.835], [7.008, 5.332, 10.958], [1.991, 7.757, 12.548], [2.989, 3.662, 9.978], [0.971, 0.713, 8.073], [4.201, 2.12, 6.077], [4.209, 0.537, 5.715], [8.827, 8.846, 6.168], [4.692, 2.931, 11.866], [8.682, 10.333, 9.433], [0.707, 1.694, 6.79], [6.186, 9.282, 6.148], [2.077, 8.446, 6.91], [9.853, 7.606, 6.478], [4.667, 9.713, 6.536], [5.105, 1.415, 12.207], [6.856, 8.408, 12.477], [8.364, 4.808, 11.703], [6.713, 4.492, 9.579], [0.854, 7.152, 9.108], [9.457, 3.667, 11.264], [7.365, 2.613, 7.782], [5.652, 5.345, 11.824], [4.688, 10.034, 8.124], [3.26, 9.092, 10.416], [0.334, 6.616, 14.561], [0.807, 8.285, 10.261], [4.354, 1.024, 13.604], [10.065, 7.369, 8.105], [2.804, 2.816, 5.504], [7.881, 3.848, 8.7], [4.766, 0.628, 10.796], [8.212, 1.136, 12.087], [1.689, 9.894, 7.515], [1.978, 3.761, 7.781], [0.562, 3.918, 11.408], [7.348, 6.797, 10.444], [3.549, 8.567, 6.235], [7.71, 10.076, 8.172], [4.483, 0.285, 15.067], [1.894, 4.614, 10.762], [2.926, 2.761, 8.65], [8.186, 3.61, 5.486], [1.425, 3.113, 6.396], [5.883, 8.891, 10.098], [1.901, 8.863, 11.322], [4.998, 9.307, 14.648], [7.169, 8.319, 10.877], [9.174, 2.434, 12.273], [6.685, 1.304, 12.564], [1.575, 7.594, 14.137], [9.304, 6.249, 5.742], [7.235, 2.443, 6.16], [7.643, 9.903, 6.561], [7.726, 0.898, 5.87], [9.055, 3.335, 9.732], [2.945, 5.068, 11.928], [0.268, 4.088, 5.825], [0.856, 7.983, 5.927], [8.342, 4.866, 24.462], [9.503, 8.39, 20.771], [1.798, 3.113, 24.086], [7.703, 1.412, 17.17], [8.34, 1.367, 24.458], [0.326, 10.114, 22.7], [9.712, 8.364, 22.987], [1.952, 0.294, 18.531], [1.424, 8.561, 17.398], [0.324, 3.116, 22.699], [5.612, 8.384, 19.254], [7.392, 9.319, 15.507], [1.743, 1.331, 20.733], [3.049, 10.121, 22.503], [4.246, 8.471, 20.872], [1.798, 10.114, 24.088], [1.798, 6.613, 24.082], [7.049, 6.614, 24.09], [0.193, 5.003, 16.896], [3.128, 2.943, 20.404], [4.464, 8.366, 22.984], [3.051, 10.252, 20.296], [3.092, 8.366, 24.454], [8.218, 10.097, 20.326], [7.97, 6.506, 20.419], [6.959, 8.398, 20.729], [7.045, 3.113, 24.086], [1.42, 3.478, 19.463], [7.994, 3.095, 20.302], [10.495, 4.826, 18.885], [0.65, 1.365, 24.514], [9.416, 3.209, 15.446], [3.093, 4.863, 24.452], [9.712, 1.364, 22.987], [0.403, 1.576, 19.266], [5.901, 8.368, 24.514], [5.574, 3.113, 22.696], [4.258, 1.328, 20.938], [9.404, 3.048, 18.809], [6.787, 3.455, 18.351], [5.781, 1.371, 18.234], [3.051, 6.616, 22.498], [7.157, 9.633, 18.5], [5.577, 6.616, 22.7], [4.46, 1.363, 22.986], [0.651, 4.867, 24.512], [6.999, 1.306, 20.03], [8.3, 10.114, 22.503], [7.048, 10.114, 24.086], [9.71, 4.865, 22.987], [8.343, 8.364, 24.46], [5.358, 4.942, 18.916], [0.652, 8.362, 24.513], [2.918, 6.859, 20.389], [0.165, 8.112, 19.024], [6.573, 3.319, 15.311], [6.627, 6.619, 18.859], [4.607, 10.186, 18.883], [4.184, 6.872, 18.9], [8.299, 6.614, 22.504], [0.327, 6.614, 22.692], [5.9, 4.864, 24.511], [9.457, 1.362, 20.824], [0.96, 2.045, 17.168], [4.463, 4.864, 22.982], [5.898, 1.364, 24.513], [3.046, 3.11, 22.499], [3.091, 1.366, 24.462], [3.948, 4.892, 20.653], [8.296, 3.118, 22.502], [1.313, 6.304, 19.378], [5.579, 10.115, 22.694], [1.76, 8.61, 20.255], [0.38, 0.263, 13.644], [7.796, 3.371, 16.495], [1.17, 9.113, 14.585], [0.801, 3.222, 15.754], [2.364, 4.297, 15.565], [4.666, 5.065, 17.014], [8.17, 7.027, 14.632], [8.131, 5.29, 16.676], [9.385, 6.504, 15.908], [1.482, 10.241, 16.711], [3.908, 5.48, 15.392], [9.399, 4.8, 20.811], [2.844, 7.011, 14.98], [9.018, 0.054, 12.985], [10.247, 0.107, 15.939], [8.477, 10.055, 16.907], [1.068, 2.042, 14.302], [4.441, 4.447, 13.943], [6.497, 8.114, 14.34], [4.421, 2.882, 18.853], [9.43, 8.04, 16.97], [9.784, 10.173, 18.803], [2.943, 0.179, 15.669], [9.346, 6.541, 18.963], [5.22, 0.953, 16.341], [6.799, 4.757, 20.558]]}, "structure_after_r2SCAN": {"cell_angstrom": [10.5, 10.5, 30.0], "elements": "O O O Si O O Si Si O O O O O O Si O O Si Si O O O Si O O Si Si Si Si O O O Si Si O O O O O O O O O Si O Si O O O O O O Si Si Si O Si O Si O Si O O Si O Si Si O O O O O O O Hf O O O Hf O O O Hf O O O O Hf Hf Hf O Hf Hf Hf O Hf Hf O Hf O Hf Hf O O O Hf Hf O O O O O Hf O O O Hf O O O Hf Hf O Hf O Hf Hf O O O O O O O O O Hf O O O O O O O O Zr Nb O Nb O O O O Nb Nb Nb O O O O Zr O O Nb O O O O O O O", "tags": "001010111011001110000110000011110101011110001100110011000111111100001100212122211211121222112121112111212212211112122212222121111112221122221212111111111111111111111111111", "positions_angstrom": [[1.993, 1.491, 9.08], [4.124, 2.274, 7.683], [5.579, 6.873, 14.733], [9.264, 4.665, 6.159], [1.368, 10.347, 11.819], [5.684, 2.677, 5.652], [4.67, 9.85, 9.767], [4.477, 4.549, 12.216], [8.078, 0.948, 10.428], [8.797, 4.752, 7.713], [8.624, 9.025, 10.317], [1.169, 5.748, 9.828], [2.145, 7.383, 8.143], [10.11, 0.345, 8.835], [7.046, 5.384, 10.915], [2.143, 7.903, 12.455], [2.969, 3.656, 9.98], [0.971, 0.713, 8.073], [4.201, 2.12, 6.077], [4.209, 0.537, 5.715], [8.827, 8.846, 6.168], [4.876, 3.089, 11.666], [8.688, 10.36, 9.408], [0.707, 1.694, 6.79], [6.186, 9.282, 6.148], [2.077, 8.446, 6.91], [9.853, 7.606, 6.478], [4.667, 9.713, 6.536], [5.179, 1.557, 12.055], [6.896, 8.514, 12.342], [8.334, 4.771, 11.72], [6.722, 4.515, 9.566], [0.854, 7.152, 9.108], [9.47, 3.68, 11.259], [7.365, 2.613, 7.782], [5.657, 5.545, 11.708], [4.688, 10.034, 8.124], [3.314, 9.168, 10.349], [0.448, 6.854, 14.371], [0.843, 8.31, 10.228], [4.342, 1.248, 13.409], [10.065, 7.369, 8.105], [2.804, 2.816, 5.504], [7.881, 3.848, 8.7], [4.868, 0.7, 10.692], [8.227, 1.136, 12.032], [1.689, 9.894, 7.515], [1.978, 3.761, 7.781], [0.567, 3.961, 11.424], [7.496, 6.811, 10.381], [3.549, 8.567, 6.235], [7.71, 10.076, 8.172], [4.585, 0.513, 14.852], [1.897, 4.634, 10.749], [2.926, 2.761, 8.65], [8.186, 3.61, 5.486], [1.425, 3.113, 6.396], [5.927, 8.874, 10.008], [1.953, 8.959, 11.222], [5.069, 9.53, 14.422], [7.232, 8.334, 10.771], [9.263, 2.389, 12.227], [6.723, 1.382, 12.532], [1.713, 7.818, 14.031], [9.304, 6.249, 5.742], [7.235, 2.443, 6.16], [7.643, 9.903, 6.561], [7.726, 0.898, 5.87], [9.061, 3.346, 9.732], [2.976, 5.124, 11.873], [0.268, 4.088, 5.825], [0.856, 7.983, 5.927], [8.515, 5.144, 24.146], [9.67, 8.658, 20.467], [1.97, 3.391, 23.77], [7.848, 1.677, 16.872], [8.512, 1.644, 24.142], [0.499, 10.392, 22.385], [9.885, 8.641, 22.672], [2.1, 0.549, 18.26], [1.567, 8.825, 17.135], [0.497, 3.393, 22.383], [5.781, 8.657, 18.95], [7.411, 9.501, 15.384], [1.916, 1.61, 20.444], [3.222, 10.399, 22.187], [4.421, 8.741, 20.558], [1.971, 10.392, 23.773], [1.971, 6.89, 23.766], [7.222, 6.891, 23.774], [0.302, 5.222, 16.63], [3.295, 3.214, 20.094], [4.637, 8.644, 22.669], [3.218, 10.525, 19.985], [3.265, 8.644, 24.139], [8.387, 10.374, 20.025], [8.148, 6.791, 20.108], [7.125, 8.671, 20.432], [7.218, 3.391, 23.771], [1.603, 3.729, 19.124], [8.159, 3.364, 19.992], [10.668, 5.082, 18.602], [0.822, 1.643, 24.199], [9.549, 3.529, 15.085], [3.266, 5.141, 24.137], [9.885, 1.642, 22.671], [0.573, 1.845, 18.979], [6.074, 8.646, 24.199], [5.747, 3.391, 22.381], [4.429, 1.601, 20.626], [9.564, 3.312, 18.513], [6.959, 3.708, 18.087], [5.938, 1.647, 17.954], [3.224, 6.893, 22.183], [7.327, 9.913, 18.238], [5.75, 6.894, 22.384], [4.632, 1.641, 22.671], [0.824, 5.145, 24.196], [7.169, 1.575, 19.742], [8.473, 10.392, 22.188], [7.22, 10.392, 23.771], [9.883, 5.142, 22.672], [8.516, 8.642, 24.144], [5.544, 5.213, 18.658], [0.824, 8.639, 24.197], [3.095, 7.133, 20.073], [0.342, 8.366, 18.741], [6.72, 3.564, 15.043], [6.802, 6.89, 18.562], [4.78, 10.458, 18.589], [4.357, 7.144, 18.585], [8.472, 6.892, 22.188], [0.5, 6.891, 22.377], [6.073, 5.142, 24.196], [9.626, 1.632, 20.521], [1.031, 2.23, 16.869], [4.636, 5.142, 22.667], [6.071, 1.641, 24.197], [3.218, 3.388, 22.184], [3.264, 1.644, 24.147], [4.126, 5.167, 20.35], [8.469, 3.396, 22.187], [1.484, 6.568, 19.086], [5.752, 10.393, 22.378], [1.939, 8.872, 19.955], [0.405, 0.456, 13.435], [7.96, 3.618, 16.2], [1.336, 9.366, 14.421], [0.914, 3.438, 15.454], [2.45, 4.511, 15.323], [4.784, 5.236, 16.79], [8.272, 7.272, 14.425], [8.235, 5.535, 16.451], [9.49, 6.744, 15.689], [1.571, 10.505, 16.44], [4.019, 5.669, 15.198], [9.576, 5.074, 20.505], [2.952, 7.231, 14.905], [9.023, 0.031, 12.897], [10.323, 0.361, 15.614], [8.611, 10.311, 16.634], [1.195, 2.219, 14.049], [4.561, 4.546, 13.814], [6.563, 8.306, 14.189], [4.592, 3.144, 18.564], [9.565, 8.319, 16.69], [9.942, 10.442, 18.495], [3.08, 0.436, 15.509], [9.515, 6.804, 18.646], [5.374, 1.218, 16.065], [6.979, 5.038, 20.275]]}, "run_times": ["melt and quench of 2 cells with the learned potential PET-MAD, 64 runs (171 atoms): 4,089 to 6,558 s each on 4 vCPUs (AMD EPYC).", "r²SCAN relaxation, 128 runs (171 atoms): 105 to 1,025 s each on 16 vCPUs (AMD EPYC, Intel Xeon).", "HSE06 single point, 4 runs (171 atoms): 503 to 756 s each on 16 vCPUs (AMD EPYC)."]}